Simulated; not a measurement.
{"formula": "K2PtCl6", "space_group": "Fm-3m", "property": "point defect", "of": {"defect": "interstitial H"}, "method": {"name": "r²SCAN+rVV10 supercell at one k-point, searched from several starting structures in PBEsol, corrected for its size, and set against HSE06's band edges", "program": "VASP 6.6.1, with our DFT code for the band edges and the permittivity, and pydefect 0.10.1 for the correction", "known_error": "Hydrogen's levels were 0.07 eV from measured ones on average in eight semiconductors, though in wide gaps it came out deep where a shallow state is also seen; formation energies were 0.5 eV off for Schottky and Frenkel pairs, nearly all in halides, and a like calculation of neutral oxygen vacancies was 0.8 eV off."}, "notes": ["Charges from +1 to −1 were calculated, in a supercell of 54 atoms whose images lie 11.8 Å apart. There, at one mean-value k-point, away from Γ, VASP relaxed eleven defect structures with PBEsol, and then, with r²SCAN+rVV10, the best at each charge that the defect held. A relaxation stops, often at its first step in the second functional, once it is predicted to gain under 4 meV more in the first or 8 meV in the second, and that gain is counted. One that runs out of steps may have up to 50 meV left. The size correction (after Kumagai and Oba) uses a static permittivity of 6.7.", "Only its likeliest places were calculated, so a lower one may have been missed. Only the nearest neighbours are listed, so longer bonds may be left out. In such a compound of Pt, HSE06's gap may be too wide as well as too narrow, and the levels' depths err with it. The edges' error also passes into the formation energies of charged states, and of those with a shallow or localised carrier.", "The remaining notes are on the crystal's structure and ground state.", "In our tests on compounds of Rh, Ir, Pd, Pt or Au with oxygen or a halogen, the gap in r²SCAN+rVV10 was typically 30 to 50% narrower than HSE06's, which may itself be too wide.", "With spin–orbit coupling a gap in r²SCAN+rVV10 is usually too narrow, so it needn't be nearer the real one than the gap without."], "caution": "Some of these results are doubtful; see the notes after them.", "structure": {"cell": {"a": 9.661}, "sites": [["K", "8c", 0.25, 0.25, 0.25], ["Pt", "4a", 0, 0, 0], ["Cl", "24e", 0.2407, 0, 0]], "relaxed_in": "r²SCAN+rVV10", "starting_structure": "a measured one from the Crystallography Open Database"}, "values": {"host_band_gap_eV": 3.07, "stable_charges": [1, 0, -1], "transition_levels": [{"charges": "+1/0", "above_valence_band_eV": 1.99, "below_conduction_band_eV": 1.08}, {"charges": "0/-1", "above_valence_band_eV": 2.41, "below_conduction_band_eV": 0.66}], "formation_energy_with_fermi_level_at_valence_band_top_eV": {"+1": -0.5, "0": 1.49, "-1": 3.9}, "formation_energy_with_fermi_level_in_mid_gap_eV": 1.04, "growth_for_these_energies": {"favours_the_defect": "most", "chemical_potentials_from_elements_at_0_K_eV": {"H": -0.71}, "in_equilibrium_with": ["H₂ gas at 1000 K and 1 bar"]}, "unpaired_electrons": {"+1": 0, "0": 1, "-1": 0}, "capture_of_a_carrier": {"charge_before": 0, "captures": "hole", "zero_phonon_line_eV": 1.99, "relaxation_energy_eV": 1.02, "mean_phonon_energy_meV": 38, "huang_rhys_factor": null, "classical_barrier_to_nonradiative_capture_eV": 0.23, "emission_peak_if_radiative_eV": 0.97, "emission_width_at_300_K_eV": 0.59}}, "ground_state": {"method": "r²SCAN+rVV10", "program": "our DFT code", "energy_above_hull_meV_per_atom": 0, "magnetic_order": "none"}, "notes_on_the_results": {"notes": ["Aligned by the mean electrostatic potential, HSE06's valence-band top lies 0.73 eV below r²SCAN+rVV10's, and its conduction-band bottom 0.40 eV above r²SCAN+rVV10's, whose gap is 1.93 eV with the supercell's settings. These values leave out spin–orbit coupling, which narrows the ground state's gap by 0.13 eV. Unless it is said below, a deep level stays put while those edges move, so its depth changes by that edge's shift.", "At a charge of +1, it has 2 Cl at 1.48 to 1.69 Å. At a charge of 0, with one unpaired electron and 86% of the atoms' spin on one Pt and one Cl, it has 1 Cl at 1.36 Å. At a charge of −1, it has 1 Pt at 1.59 Å and 1 Cl at 1.61 Å, and one Cl atom has moved 0.8 Å away from it.", "At a charge of 0 the defect can capture a hole from the valence-band top, which frees 1.99 eV. The atoms then move, by 9.9 amu^½ Å in mass-weighted distance, and give 1.02 eV to phonons, so the emission peaks at 0.97 eV. Of that relaxation, 0.14 eV is the correction for the cell's size, mostly for the ions' polarisation beyond it. The motion and its forces are only those within the cell. By the forces that set off that motion, the phonons' mean energy is 38 meV, and so the Huang–Rhys factor is 27. That makes the band 0.46 eV wide at half its height in the cold, and 0.59 eV at 300 K. The two states' parabolas cross 0.23 eV up, which is the classical barrier to capture without light. Any error in HSE06's gap passes into these energies. Stiff modes rule the phonons' mean energy, and far softer ones the atoms' motion, so that Huang–Rhys factor can't be trusted. The hole is taken from its band's edge, though by this method it first traps itself in this crystal, by perhaps 0.23 eV, which would lower the zero-phonon line by as much. In our tests in GaN, this method's emission peaks were 0.15 to 0.9 eV too low.", "H₂ is taken as no richer than at 1000 K and 1 bar, and all else is at 0 K. Steam and hydrogen's other gaseous compounds are counted only as solids at 0 K, so in a crystal that hydrogen reduces easily the true formation energy is higher. With the Fermi level less than 0.50 eV above the valence-band top its energy is below zero, so it would form until it had pushed the Fermi level back.", "The remaining notes are on the crystal's structure and ground state.", "An estimate puts this formula's other structure higher. It rests on a stored DFT result in our DFT code's r²SCAN, shifted by a fit to the scale of our DFT code's r²SCAN+rVV10. Only the shift depends on a structure that a learned potential relaxed."]}, "run_times": {"this_property": ["Our DFT code, r²SCAN single point, 2 runs (9 atoms): 4 s (4×4×4 k-mesh) and 6 s (6×6×6 k-mesh) on 4 vCPUs (AMD EPYC).", "Our DFT code, r²SCAN single point with band energies, 2 runs (9 atoms, 4×4×4 k-mesh): 5 s (bands at 20 k-points) and 6 s (bands at 3 k-points) on 4 vCPUs (AMD EPYC).", "Our DFT code, HSE06 single point (9 atoms, 4×4×4 k-mesh): 14 s on 16 vCPUs (Intel Xeon).", "Our DFT code, r²SCAN single point with band energies (9 atoms, 5×5×5 k-mesh, bands at 4 k-points): 5 s on 4 vCPUs (Intel Xeon).", "Our DFT code, r²SCAN DFPT Γ-point phonons, permittivity and Born charges with their ground state (9 atoms, 4×4×4 k-mesh, further k-points of its own for the field's response): 19 s on 16 vCPUs (Intel Xeon).", "pydefect, finite-size charge corrections, 13 runs: 2 to 3 s each on 4 vCPUs, summing to 30 s.", "Its runs, timed or not, include those on the perfect crystal, and any on an element, but not those behind its hull of competing phases."]}}